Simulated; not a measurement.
{"formula": "Sr2Cu3AuSn4", "space_group": "P-4m2", "property": "Mössbauer parameters", "of": {"nucleus": "119Sn"}, "method": {"name": "r²SCAN", "program": "dft", "known_error": "In our tests its isomer shifts missed 27 measured ones by 0.12 mm/s on average, and its splittings were typically a quarter off, and too large for tin(II)."}, "notes": ["The parameters are for atoms at rest. Velocities are for the γ ray of 23.87 keV. The splitting has the sign of eQVzz, for the excited level's tabulated quadrupole moment Q of −132 mb (Stone, IAEA, INDC(NDS)-0833, 2021). A site's number counts its element's sites in the structure's order.", "The isomer shift is against CaSnO₃ or SnO₂, from the density at the nucleus by a straight line that is fitted to the measured shifts of 27 sites. How well it ranks similar crystals hasn't been tested.", "Spin–orbit coupling is left out, which can move the gradients at and beside Au and Sn. In our tests it moved some heavy elements' by next to nothing, and Bi's in Bi₂Se₃ by over half.", "The remaining notes are on the crystal's structure and ground state.", "r²SCAN puts grey tin, the reference for Sn, about 0.1 eV per atom too far below white tin, the metal (against the real difference in Mehl et al., arXiv:2010.07168). So a metal's formation energy can be about 0.1 eV too high for each Sn atom, as our fit to measured intermetallics also finds, with a wide scatter. That changes its energy above the hull only where elemental Sn is a competing phase."], "values": {"sites": {"Sn1": {"isomer_shift_mm_per_s": 2.06, "quadrupole_splitting_mm_per_s": 1.2, "Vzz_1e21_V_per_m2": -14.5, "asymmetry": 0, "Vzz_axis": "along c"}, "Sn2": {"isomer_shift_mm_per_s": 2.06, "quadrupole_splitting_mm_per_s": 1.23, "Vzz_1e21_V_per_m2": -14.9, "asymmetry": 0, "Vzz_axis": "along c"}, "Sn3": {"isomer_shift_mm_per_s": 1.84, "quadrupole_splitting_mm_per_s": 0.17, "Vzz_1e21_V_per_m2": -1.86, "asymmetry": 0.75, "Vzz_axis": "at right angles to c"}}, "mean_isomer_shift_mm_per_s": 1.95}, "structure": {"cell": {"a": 4.579, "c": 10.873}, "sites": [["Sr", "2g", 0, 0.5, 0.2436], ["Cu", "1a", 0, 0, 0], ["Cu", "2g", 0, 0.5, 0.629], ["Au", "1b", 0.5, 0.5, 0], ["Sn", "1c", 0.5, 0.5, 0.5], ["Sn", "1d", 0, 0, 0.5], ["Sn", "2g", 0, 0.5, 0.8667]], "relaxed_in": "r²SCAN", "starting_structure": "a calculated one from the Alexandria database"}, "ground_state": {"method": "r²SCAN", "program": "dft", "energy_above_hull_meV_per_atom": 30, "magnetic_order": "none"}, "notes_on_the_results": {"notes": ["At Sn3, a coarser mesh of k-points changes the quadrupole splitting by 0.02 mm/s.", "By Löwdin's projections, Sn1's valence shell holds 1.48 s and 2.92 p electrons, of which the p orbital along the axis of Vzz holds 1.14 electrons, and the two across it 0.89 each on average; Sn2's valence shell holds 1.48 s and 2.92 p electrons, of which the p orbital along the axis of Vzz holds 1.14 electrons, and the two across it 0.89 each on average; Sn3's valence shell holds 1.44 s and 3.17 p electrons, of which the p orbital along the axis of Vzz holds 1.09 electrons, and the two across it 1.04 each on average. These counts move charge from anions to cations, so they compare only between sites with like neighbours, and to about 0.03 electron. In our tests such counts followed large changes of a gradient, but not always those of about 10%. In a few test crystals an s electron was worth about +3.6 mm/s of shift, and a p electron −0.4."]}, "run_times": {"this_property": ["r²SCAN single point with electric field gradients (10 atoms, 1,690 k-points): 30 s on 16 vCPUs (AMD EPYC).", "r²SCAN single point with electric field gradients (10 atoms, 784 k-points): 61 s on 4 vCPUs (AMD EPYC).", "r²SCAN single point (10 atoms, 384 k-points): 53 s on 4 vCPUs (AMD EPYC).", "Together these used 16 vCPU-minutes."]}}